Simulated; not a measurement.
{"formula": "La2CuZn7", "space_group": "P-4m2", "property": "Bader charges", "method": {"name": "r²SCAN, with Bader's analysis of the density", "program": "our DFT code", "known_error": "In our tests on over 100 crystals, our DFT code's and VASP's mean charges of an element differed by 0.01 e in the median, and by about 0.3 e at most, in perchlorates, where our DFT code's match a calculation with all the electrons."}, "notes": ["Sites are numbered by element in the order of the structure's list, and are given only where an element's atoms differ by 0.05 e or more.", "A Bader charge is not an oxidation state: in a salt it's usually smaller, and in an alloy it also counts how the atoms share the space.", "Our own script averages the atoms' charges, and gives any maximum of the density on a bond between two like atoms of a non-metal or metalloid to those atoms.", "Electrons between the atoms, as in an electride, count as an atom's unless the density has a maximum there."], "structure": {"cell": {"a": 4.419, "c": 9.748}, "sites": [["La", "2g", 0, 0.5, 0.2456], ["Cu", "1a", 0, 0, 0], ["Zn", "1b", 0.5, 0.5, 0], ["Zn", "1c", 0.5, 0.5, 0.5], ["Zn", "1d", 0, 0, 0.5], ["Zn", "2g", 0, 0.5, 0.6301], ["Zn", "2g", 0, 0.5, 0.8813]], "relaxed_in": "r²SCAN", "starting_structure": "a calculated one from the Alexandria database"}, "values": {"mean_charges_e": {"La": 1.49, "Cu": -0.44, "Zn": -0.36}, "charges_of_unlike_sites_e": {"Zn1": -0.32, "Zn2": -0.31, "Zn3": -0.32, "Zn4": -0.45, "Zn5": -0.35}, "mean_basin_volumes_Å3": {"La": 23.0, "Cu": 17.2, "Zn": 18.2}}, "ground_state": {"method": "r²SCAN", "program": "our DFT code", "energy_above_hull_meV_per_atom": 30, "magnetic_order": "none"}, "run_times": {"this_property": ["Our DFT code, r²SCAN single point with Bader charges (10 atoms, 486 k-points): 53 s on 4 vCPUs (AMD EPYC)."]}}